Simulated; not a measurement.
{"formula": "KBiMnCl6", "space_group": "P-31c", "property": "magnetic ground state among collinear orders", "method": {"name": "r²SCAN+U+rVV10 (U = 1.7 eV on Mn)", "program": "dft", "known_error": "On oxides and halides with a U in our tests, it told rightly whether a magnet has a net moment or is an antiferromagnet in 158 of 184, missed measured ordered moments by 0.3 μB on average, and gave an order to 10 of 11 that really have none. Its competing phases and elements may have used any of our builds. Put on one zero, their energies agreed within 0.13 meV per atom in nine of ten, but about one magnetic run in fifty ended in another state."}, "notes": ["The moments are spins alone, and a site's is that within a sphere whose radius is about 0.4 of its atom's shortest bond.", "The values with spin–orbit coupling rest on a further run, with no atom moved and the spins started along c. All the others leave it out.", "In our tests on five chlorides and bromides, the gap in r²SCAN with a U was up to 1.5 eV too narrow.", "With spin–orbit coupling a gap in r²SCAN+U+rVV10 is usually too narrow, so it needn't be nearer the real one than the gap without."], "caution": "Some of these results are doubtful; see the notes after them.", "structure": {"cell": {"a": 6.839, "c": 13.055}, "sites": [["K", "2b", 0, 0, 0], ["Bi", "2c", "1/3", "2/3", 0.25], ["Mn", "2d", "2/3", "1/3", 0.25], ["Cl", "12i", 0.0192, 0.3788, 0.6357]], "relaxed_in": "r²SCAN+U+rVV10 (U = 1.7 eV on Mn)", "starting_structure": "a calculated one from the Alexandria database"}, "values": {"magnetic_order": "ferromagnetic", "kind_of_order_is_decided_in_this_method": false, "net_moment_μB_per_formula_unit": 5.0, "magnetisation_T": 0.22, "site_moments_μB": {"Mn": 4.5}, "with_spin_orbit": {"sizes_of_spin_moments_μB": {"Mn": 4.5}, "net_spin_moment_μB_per_formula_unit": 5.0}, "without_it_on_the_same_k_points": {"sizes_of_spin_moments_μB": {"Mn": 4.5}, "net_spin_moment_μB_per_formula_unit": 5.0}, "list_of_orders": [{"order": "spins opposed in 2/3 of the Mn–Mn pairs at 6.84 Å and 2/3 at 7.63 Å", "energy_meV_per_magnetic_atom": -0.2}, {"order": "spins opposed in 2/3 of the Mn–Mn pairs at 6.84 Å and half at 7.63 Å", "energy_meV_per_magnetic_atom": -0.2}, {"order": "spins opposed in 2/3 of the Mn–Mn pairs at 6.84 Å and 1/3 at 7.63 Å", "energy_meV_per_magnetic_atom": -0.2}, {"order": "spins opposed in none of the Mn–Mn pairs at 6.84 Å and all at 7.63 Å", "energy_meV_per_magnetic_atom": -0.1}, {"order": "parallel spins", "energy_meV_per_magnetic_atom": 0}]}, "ground_state": {"method": "r²SCAN+U+rVV10", "program": "dft", "energy_above_hull_meV_per_atom": 17}, "notes_on_the_results": {"notes": ["By their coarse meshes of k-points, the list's energies can be several meV off.", "The lowest orders that were compared lie within 1 meV per magnetic atom of each other, so in this method the crystal would order only below about 10 K, if at all, unless other pairs of spins couple more strongly.", "The magnetic order is undecided, since the lowest states are too close to rank with confidence. One of them has opposed spins and no net moment, and the values are for another.", "No state is clearly lower than this one, of those found from six collinear starts. The list's distances and energies, per Mn, are from rougher runs with fewer k-points, on the structure relaxed from parallel spins. With the two compared states relaxed and with the full k-points, the lowest of them lies 0.1 meV per Mn below this state, which is too little to count. The gap depends on the order: in r²SCAN+U+rVV10 and on the same k-points, another state, with opposed spins and no net moment, has a gap that is 0.06 eV wider. The list leaves out further states, from 0.0 up."]}}